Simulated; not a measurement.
{"formula": "LuB4", "space_group": "P4/mbm", "property": "orbital make-up of the electronic states", "method": {"name": "r²SCAN, with Löwdin's projections of the states", "program": "our DFT code", "known_error": "In our tests on 61 crystals, our DFT code and VASP agreed within 0.05 eV on a centre and 1 point on a share nine times in ten, but another choice of orbitals often changes a share by 10 to 60% of itself, and typically moves a centre by 0.1 eV, or by 0.3 for an early metal's d and 0.7 for a metal's p."}, "notes": ["Our DFT code projects the states on free atoms' orbitals, made orthogonal by Löwdin's method, and our own script averages over energy, so counts and shares are approximate.", "A shell's centre is the mean energy of the middle 80% of its filled states, over all its element's atoms, and its marks are the means around their 10% and 90% points. Its count includes its share of the bonds, so a formally empty shell has one too.", "Energies are from the Fermi level, and states are counted down to −12 eV, or −17 for Lu 5d and B 2p. A shell may have gaps between its marks, so its centre is a mean and needn't be a level. Weight in a distant band can pull a mark far out, and the centre too.", "Densities of states are of both spins, and are converged to about 5%, except beside narrow peaks and in dips. Those at the Fermi level are averaged over about 0.1 eV, so beside a steep edge they take in its tail.", "The rest of the states lies in shells that aren't named, such as most elements' outer s, or in no orbital, as between the atoms. Most metals' empty p shells aren't projected on, so their neighbours' counts and shares take in part of that weight.", "The d shell of Lu is wide enough to take in part of the neighbours' states, so its weight in the filled states and at the Fermi level can be too high.", "r²SCAN puts Lu's filled 4f levels too high, so their centre is too shallow.", "These states are calculated without spin–orbit coupling, which would split Lu 4f."], "structure": {"cell": {"a": 7.015, "c": 3.962}, "sites": [["Lu", "4g", 0.1804, 0.6804, 0], ["B", "4e", 0, 0, 0.2023], ["B", "4h", 0.4131, 0.9131, 0.5], ["B", "8j", 0.0386, 0.1769, 0.5]], "relaxed_in": "r²SCAN", "starting_structure": "a calculated one from the Materials Project"}, "values": {"filled_shells": {"Lu 5d": {"electrons_per_atom": 1.9, "centre_eV": -4.49, "lower_mark_eV": -10.5, "upper_mark_eV": -0.7}, "Lu 4f": {"electrons_per_atom": 14.0, "centre_eV": -5.37, "lower_mark_eV": -5.5, "upper_mark_eV": -5.2}, "B 2p": {"electrons_per_atom": 2.5, "centre_eV": -5.67, "lower_mark_eV": -11.6, "upper_mark_eV": -2.1}}, "states_at_the_fermi_level_per_eV_per_atom": 0.087, "mean_states_per_eV_per_atom_in_ranges_from_the_fermi_level": {"−1.5 to 0 eV": 0.12, "−0.3 to 0 eV": 0.091, "0 to 0.3 eV": 0.088, "0 to 1.5 eV": 0.12}, "shares_at_the_fermi_level_percent": {"B 2p": 47, "Lu 5d": 47, "Lu 4f": 1, "the rest": 6}, "states_at_the_fermi_level_per_eV_per_atom_of_its_element": {"Lu 5d": 0.2, "Lu 4f": 0.003, "B 2p": 0.051}}, "ground_state": {"method": "r²SCAN", "program": "our DFT code", "energy_above_hull_meV_per_atom": 0, "magnetic_order": "none"}, "notes_on_the_results": {"notes": ["Within 1.5 eV of the Fermi level the density of states, per eV and atom and averaged over about 0.1 eV, is highest (0.16) at the upper end of that range. Within 1.5 eV of the Fermi level it is lowest (0.087) at the Fermi level."]}, "run_times": {"this_property": ["Our DFT code, r²SCAN single point with density of states (20 atoms, 225 k-points, 1,700-point k-mesh for the density of states): 23 s on 16 vCPUs (AMD EPYC)."]}}